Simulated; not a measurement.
{"formula": "Ba2In2O5", "space_group": "Ima2", "property": "dielectric response", "method": {"name": "r²SCAN perturbation theory, at 0 K", "program": "dft", "known_error": "In our tests against measurements, in r²SCAN, electronic permittivities of main-group and closed-shell compounds were typically 4% too high (65 crystals), and static ones under 20 were 4% off (85, mostly measured at room temperature)."}, "notes": ["In our tests on crystals that have gaps under 1.5 eV and no Pb or Bi, the electronic permittivity was up to 40% off.", "The indices and the reflectance, at normal incidence, hold well below the gap and above the vibrations, and the polarisability is by Clausius and Mossotti's relation. A single permittivity is a mean over directions, and the single index and the reflectance follow from the mean electronic permittivity. The principal indices are listed lowest first, and the birefringence is their spread.", "Tensors have x along a and y in the plane of a and b, and a Born tensor is that of the atom at its site's listed position, with a row for each direction of the field. An element's sites are numbered in the structure's order.", "The listed frequencies are harmonic, at Γ and transverse, with each degenerate set given once. Stability away from Γ wasn't calculated.", "The static permittivity is for a cell that keeps its shape, so it leaves out any part from a piezoelectric strain.", "The remaining notes are on the crystal's structure and ground state.", "The gap of an oxide of Zn, Cd, In or tetravalent Sn in r²SCAN is often half the real one."], "caution": "The crystal's structure or ground state is in some doubt; see the notes after the results.", "structure": {"cell": {"a": 16.709, "b": 6.135, "c": 5.983}, "sites": [["Ba", "8c", 0.1089, 0.0152, 0], ["In", "4a", 0, 0, 0.4952], ["In", "4b", 0.25, 0.5632, 0.0263], ["O", "4b", 0.25, 0.6332, 0.3686], ["O", "8c", 0.008, 0.7459, 0.2488], ["O", "8c", 0.1371, 0.0537, 0.4741]], "relaxed_in": "r²SCAN", "starting_structure": "a calculated one from the Materials Project"}, "values": {"static_permittivity": 14.3, "electronic_permittivity": 4.16, "ionic_permittivity": 10.1, "refractive_index": 2.04, "principal_refractive_indices": [2.011, 2.017, 2.093], "birefringence": 0.082, "reflectance_below_the_gap": 0.117, "electronic_polarisability_Å3_per_formula_unit": 18.8, "static_permittivity_tensor": [[13.2, 0, 0], [0, 13.0, 0], [0, 0, 16.7]], "electronic_permittivity_tensor": [[4.38, 0, 0], [0, 4.07, 0], [0, 0, 4.05]], "born_charges_e": [{"site": "Ba", "mean": 2.64, "tensor": [[2.59, 0.04, -0.08], [-0.11, 2.75, 0.05], [-0.13, 0.08, 2.58]]}, {"site": "In1", "mean": 3.5, "tensor": [[3.47, 0.32, 0], [-0.22, 3.54, 0], [0, 0, 3.48]]}, {"site": "In2", "mean": 2.81, "tensor": [[3.31, 0, 0], [0, 2.41, 0.09], [0, -0.24, 2.69]]}, {"site": "O1", "mean": -2.25, "tensor": [[-2.3, 0, 0], [0, -2.01, -0.39], [0, -0.48, -2.45]]}, {"site": "O2", "mean": -2.42, "tensor": [[-1.96, 0.01, 0], [0.01, -2.69, -0.29], [0.01, -0.33, -2.59]]}, {"site": "O3", "mean": -2.25, "tensor": [[-2.87, 0.28, -0.09], [0.44, -2.03, 0.05], [-0.12, 0, -1.84]]}], "infrared_active_frequencies_cm-1": [80, 82, 88, 94, 96, 104, 112, 124, 130, 131, 134, 140, 147, 159, 164, 172, 178, 190, 209, 218, 230, 243, 250, 253, 264, 273, 274, 285, 323, 352, 361, 382, 509, 529, 543, 544, 559, 590, 626], "permittivity_that_each_adds": [0.51, 0.02, 0.04, 0.02, 0.33, 0.01, 0.0, 0.02, 0.05, 0.02, 1.09, 0.08, 0.56, 0.47, 0.03, 0.09, 0.09, 0.85, 0.01, 0.0, 0.09, 1.43, 0.9, 0.77, 0.34, 1.22, 0.09, 0.02, 0.14, 0.0, 0.09, 0.02, 0.16, 0.17, 0.09, 0.09, 0.22, 0.0, 0.01], "other_optical_frequencies_cm-1": [88, 92, 117, 137, 177, 223, 238, 248, 305, 391, 516, 643], "highest_polar_longitudinal_frequency_cm-1": 630}, "ground_state": {"method": "r²SCAN", "program": "dft", "energy_above_hull_meV_per_atom": 1, "magnetic_order": "none"}, "notes_on_the_results": {"notes": ["Of the 10.1 that the ions add to the mean permittivity, 1.43 comes from the vibration at 243 cm⁻¹ (kinetic energy 88% O and 11% In), 1.22 from that at 273 cm⁻¹ (79% O and 17% In) and 1.09 from that at 134 cm⁻¹ (53% In, 27% Ba and 20% O). The lowest vibration that adds 0.1 or more is at 80 cm⁻¹ (50% In, 35% Ba and 16% O), and adds 0.51. The polar vibrations' mean frequency, weighted by what each adds and taken over inverse squares, is 169 cm⁻¹.", "The lowest optical vibration's kinetic energy is 50% In, 35% Ba and 16% O, and the highest one's 98% O.", "The remaining notes are on the crystal's structure and ground state.", "Learned potentials relaxed some other structures of this formula and put them higher, and DFT didn't calculate them, so one may still be lower."]}, "run_times": {"this_property": ["r²SCAN DFPT Γ-point phonons, permittivity and Born charges with their ground state (18 atoms, 72 k-points, 256-point k-mesh for the field's response in a reduced basis): 26 min on 16 vCPUs (AMD EPYC)."]}}